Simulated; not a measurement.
{"formula": "CuSbS2", "space_group": "Cc", "property": "orbital make-up of the electronic states", "method": {"name": "r²SCAN, with Löwdin's projections of the states", "program": "our DFT code", "known_error": "In our tests on 61 crystals, our DFT code and VASP agreed within 0.05 eV on a centre and 1 point on a share nine times in ten, but another choice of orbitals often changes a share by 10 to 60% of itself, and typically moves a centre by 0.1 eV, or by 0.3 for an early metal's d and 0.7 for a metal's p."}, "notes": ["Our DFT code projects the states on free atoms' orbitals, made orthogonal by Löwdin's method, and our own script averages over energy, so counts and shares are approximate.", "A shell's centre is the mean energy of the middle 80% of its filled states, over all its element's atoms, and its marks are the means around their 10% and 90% points. Its count includes its share of the bonds, so a formally empty shell has one too.", "Energies are from the valence-band top, and states are counted down to −12 eV, or −17 for Sb 5s, Sb 5p and S 3p. A shell may have gaps between its marks, so its centre is a mean and needn't be a level. Weight in a distant band can pull a mark far out, and the centre too.", "The shares of the highest filled and the lowest empty state are means over any states that are degenerate with them. Those within 0.3 eV can differ, since a flatter band nearby can outweigh that state.", "The rest of the states lies in shells that aren't named, such as most elements' outer s, or in no orbital, as between the atoms. Most metals' empty p shells aren't projected on, so their neighbours' counts and shares take in part of that weight.", "These states are calculated without spin–orbit coupling, which would split Sb 5p.", "The remaining notes are on the crystal's structure and ground state.", "r²SCAN puts Cu's and Ag's filled d levels too high, so such a compound's gap is typically 0.6 to 1.1 eV too narrow, and can close."], "structure": {"cell": {"a": 11.746, "b": 4.793, "c": 12.557, "beta": 102.54}, "sites": [["Cu", "4a", 0, 0.0225, 0], ["Cu", "4a", 0.0268, 0.4784, 0.2788], ["Sb", "4a", 0.2572, 0.4473, 0.6308], ["Sb", "4a", 0.2526, 0.0689, 0.8665], ["S", "4a", 0.0998, 0.2408, 0.1577], ["S", "4a", 0.1338, 0.2724, 0.4452], ["S", "4a", 0.3715, 0.2105, 0.0506], ["S", "4a", 0.4065, 0.2588, 0.3399]], "relaxed_in": "r²SCAN", "starting_structure": "a guess, made by putting other elements into another crystal's structure, and relaxing or resizing it with learned potentials"}, "values": {"filled_shells": {"Cu 3d": {"electrons_per_atom": 9.7, "centre_eV": -1.8, "lower_mark_eV": -3.6, "upper_mark_eV": -0.7}, "Sb 5s": {"electrons_per_atom": 1.8, "centre_eV": -8.97, "lower_mark_eV": -14.4, "upper_mark_eV": -2.5}, "Sb 5p": {"electrons_per_atom": 2.5, "centre_eV": null, "lower_mark_eV": null, "upper_mark_eV": -1.3}, "S 3p": {"electrons_per_atom": 4.7, "centre_eV": -3.69, "lower_mark_eV": -6.5, "upper_mark_eV": -0.9}}, "shares_within_0.3_eV_of_the_valence_band_top_percent": {"Cu 3d": 44, "S 3p": 42, "Sb 5p": 6, "Sb 5s": 2, "the rest": 6}, "shares_within_0.3_eV_of_the_conduction_band_bottom_percent": {"Sb 5p": 49, "S 3p": 24, "Cu 3d": 7, "Sb 5s": 3, "the rest": 17}, "shares_of_the_highest_filled_state_percent": {"S 3p": 46, "Cu 3d": 44, "Sb 5p": 4, "Sb 5s": 1, "the rest": 6}, "shares_of_the_lowest_empty_state_percent": {"Sb 5p": 45, "S 3p": 23, "Cu 3d": 12, "Sb 5s": 3, "the rest": 17}}, "ground_state": {"method": "r²SCAN", "program": "our DFT code", "energy_above_hull_meV_per_atom": 35, "magnetic_order": "none"}, "notes_on_the_results": {"notes": ["Part of Sb 5p lies far down, among the s bands, which pull its lower mark down to −12.1 eV, and can pull its centre too, which comes out at −4.71 eV, so neither is given as a value.", "The remaining notes are on the crystal's structure and ground state.", "Another structure of this formula, a measured one (COD 9009503) in space group Pnma, lies 28 meV per atom below the crystal."]}, "run_times": {"this_property": ["Our DFT code, r²SCAN single point with density of states (16 atoms, 147 k-points, 845-point k-mesh for the density of states): 2.4 min on 16 vCPUs (Intel Xeon)."]}}